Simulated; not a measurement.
{"formula": "KPdPu2Se4", "space_group": "Cmcm", "property": "Bader charges", "method": {"name": "r²SCAN+rVV10, with Bader's analysis of the density", "program": "our DFT code", "known_error": "In our tests on over 100 crystals, our DFT code's and VASP's mean charges of an element differed by 0.01 e in the median, and by about 0.3 e at most, in perchlorates, where our DFT code's match a calculation with all the electrons."}, "notes": ["Sites are numbered by element in the order of the structure's list, and are given only where an element's atoms differ by 0.05 e or more.", "A Bader charge is not an oxidation state: in a salt it's usually smaller, and in an alloy it also counts how the atoms share the space.", "Our own script averages the atoms' charges, and gives any maximum of the density on a bond between two like atoms of a non-metal or metalloid to those atoms.", "Electrons between the atoms, as in an electride, count as an atom's unless the density has a maximum there.", "The values leave out spin–orbit coupling.", "The remaining notes are on the crystal's structure and ground state.", "A partly filled 5f shell has several states in r²SCAN, and a calculation can end in one that is up to 0.1 eV per atom above the lowest, with another gap and another ranking of the magnetic orders. In our tests, r²SCAN's volumes for metals with moments on plutonium ran from 6% too small to 10% too large.", "The ground state's moments on plutonium are the spins alone, without the orbital moments that spin–orbit coupling brings. The real moments on plutonium, and their order, may be quite different, and in many such metals they vanish.", "DFT can miss strong correlation in the 5f bands of plutonium, so the real states at the Fermi level may be quite different.", "r²SCAN+rVV10 can give a metal moments that are too large, or that the real one lacks, and can choose the wrong order."], "caution": "The crystal's structure or ground state is in some doubt; see the notes after the results.", "structure": {"cell": {"a": 4.11, "b": 14.315, "c": 14.346}, "sites": [["K", "4c", 0, 0.1168, 0.25], ["Pd", "4c", 0, 0.8453, 0.25], ["Pu", "8f", 0, 0.3669, 0.066], ["Se", "4a", 0, 0, 0], ["Se", "4c", 0, 0.4447, 0.25], ["Se", "8f", 0, 0.2676, 0.6098]], "relaxed_in": "r²SCAN+rVV10", "starting_structure": "a calculated one from the Alexandria database"}, "values": {"mean_charges_e": {"K": 0.81, "Pd": -0.11, "Pu": 1.71, "Se": -1.03}, "charges_of_unlike_sites_e": {"Se1": -1.21, "Se2": -0.8, "Se3": -1.05}, "mean_basin_volumes_Å3": {"K": 20.5, "Pd": 20.7, "Pu": 20.9, "Se": 32.0}}, "ground_state": {"method": "r²SCAN+rVV10", "program": "our DFT code", "energy_above_hull_meV_per_atom": 39, "magnetic_order": "ferromagnetic", "kind_of_order_is_decided_in_this_method": false}, "notes_on_the_results": {"notes": ["The remaining notes are on the crystal's structure and ground state.", "The magnetic order is undecided, since the lowest states are too close to rank with confidence.", "Spin–orbit coupling takes the ground state's density of states at the Fermi level from 0.52 to 0.89 per eV per atom. So large a change may come from a sharp peak, and is then unreliable."]}, "run_times": {"this_property": ["Our DFT code, r²SCAN+rVV10 single point with Bader charges (16 atoms, 240 k-points, spin-polarised): 8.9 min on 32 vCPUs (Intel Xeon)."]}}